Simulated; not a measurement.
{"formula": "SrBiSb", "space_group": "Cmcm", "property": "electric field gradients and quadrupole couplings", "method": {"name": "r²SCAN+rVV10", "program": "dft", "known_error": "In our tests on 74 crystals, 83 quadrupole couplings of various elements lay typically 10% from the measured ones, and within 25% four times in five, though small ones can be far off."}, "notes": ["The gradients are for atoms at rest. Vzz is the tensor's principal value of largest size. A coupling is the size of eQVzz/h, for the isotope's tabulated quadrupole moment Q (Stone, IAEA, INDC(NDS)-0833, 2021, and for Bi arXiv:2503.19488). The gradients are calculated with harder PAW data than usual, which can change the gradients at elements other than Bi by about a tenth.", "Spin–orbit coupling is left out, which can move the gradients at and beside Bi and Sb. In our tests it moved some heavy elements' by next to nothing, and Bi's in Bi₂Se₃ by over half."], "caution": "Some of these results are doubtful; see the notes after them.", "structure": {"cell": {"a": 4.864, "b": 17.984, "c": 4.42}, "sites": [["Sr", "4c", 0, 0.1019, 0.25], ["Bi", "4c", 0, 0.7414, 0.25], ["Sb", "4c", 0, 0.4446, 0.25]], "relaxed_in": "r²SCAN+rVV10", "starting_structure": "a calculated one from the Alexandria database"}, "values": {"sites": {"Sr": {"Vzz_1e21_V_per_m2": 1.44, "asymmetry": 0.47, "isotope": "87Sr", "quadrupole_coupling_size_MHz": 10.6, "highest_NQR_line_MHz": 1.74}, "Bi": {"Vzz_1e21_V_per_m2": -80.7, "asymmetry": 0.07, "Vzz_axis": "along b", "isotope": "209Bi", "quadrupole_coupling_size_MHz": 823, "highest_NQR_line_MHz": 137}, "Sb": {"Vzz_1e21_V_per_m2": -45.0, "asymmetry": 0.05, "isotope": "121Sb", "quadrupole_coupling_size_MHz": 591, "highest_NQR_line_MHz": 177}}}, "ground_state": {"method": "r²SCAN+rVV10", "program": "dft", "energy_above_hull_meV_per_atom": 8, "magnetic_order": "none"}, "notes_on_the_results": {"notes": ["By Löwdin's projections, Bi's p orbital along the axis of Vzz holds 1.35 electrons, and the two across it 0.98 each on average. These counts move charge from anions to cations, so they compare only between sites with like neighbours, and to about 0.03 electron. In our tests such counts followed large changes of a gradient, but not always those of about 10%.", "At Sr and Sb, a coarser mesh of k-points may change the gradient by up to a quarter, or by 0.04 × 10²¹ V/m² where it is small.", "The remaining notes are on the crystal's structure and ground state.", "Spin–orbit coupling takes the ground state's density of states at the Fermi level from 0.24 to 0.30 per eV per atom."]}, "run_times": {"this_property": ["r²SCAN+rVV10 single point with electric field gradients, 2 runs (6 atoms, 800 eV cutoff): 29 s (1,080 k-points) and 59 s (2,160 k-points) on 16 vCPUs (AMD EPYC).", "r²SCAN+rVV10 single point (6 atoms, 448 k-points): 21 s on 4 vCPUs (AMD EPYC).", "Together these used 25 vCPU-minutes."]}}